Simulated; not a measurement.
{"formula": "MgRhPt2", "space_group": "Cmmm", "property": "optical response and colour of a metal", "method": {"name": "r²SCAN", "program": "dft", "known_error": "In our tests on 21 metals, its reflectance near 633 nm missed the measured one by 4 percentage points in the median, but by 19 to 28 in copper, TiN and AuAl₂, and in an earlier test by 38 in VN."}, "notes": ["The spectrum is that of independent particles, without local fields or spin–orbit coupling. The free electrons' damping isn't calculated, but taken as 0.1 eV. The transitions between bands are smeared by 0.1 eV, and their lifetimes, which would smooth peaks and dips, are left out.", "A reflectance is a flat surface's at normal incidence, and the colour is that of its mirror reflection in daylight. They and ε are means over polarisations. The film is free-standing and has that mean ε, and the sunlight is AM1.5G. The sphere is far smaller than the wavelength, and a value for a range is a mean over photon energy.", "The lowest plasmon is taken as the first energy at which ε₁ rises through zero with an ε₂ under 2, or under 5 if that zero is sharp."], "structure": {"cell": {"a": 5.553, "b": 7.656, "c": 2.787}, "sites": [["Mg", "2a", 0, 0, 0], ["Rh", "2b", 0.5, 0, 0], ["Pt", "4f", 0.25, 0.25, 0.5]], "relaxed_in": "r²SCAN", "starting_structure": "a calculated one from the Alexandria database"}, "values": {"unscreened_plasma_energy_of_free_electrons_eV": 7.14, "least_unscreened_plasma_energy_over_polarisations_eV": 6.28, "polarisation_of_plasmon_and_onset": "along c", "lowest_plasmon_eV": null, "interband_onset_eV": null, "reflectance_percent": {"450 nm": 63, "550 nm": 69, "633 nm": 72, "650 nm": 73}, "permittivity_at_633_nm": {"ε1": -16, "ε2": 17}, "interband_ε2": {"0.5 eV": 85, "0.75 eV": 51, "1 eV": 43, "1.25 eV": 30, "1.5 eV": 23, "2 eV": 16, "3 eV": 9.7, "5 eV": 5.5}, "plasmonic_quality_−ε1/ε2_at_633_nm": 0.92, "colour_CIELAB": {"L*": 87, "a*": 0, "b*": 5, "C*": 5}, "sunlight_absorbed_by_an_opaque_piece_percent": 25, "daylight_through_a_10_nm_film_percent": 24, "width_of_hyperbolic_range_eV": 0.0, "absorption_of_a_small_sphere_in_water_um2_per_um3": {"400 to 700 nm": 17, "700 to 1350 nm": 2.8}, "mean_interband_ε2_from_800_to_2500_nm": 43}, "ground_state": {"method": "r²SCAN", "program": "dft", "energy_above_hull_meV_per_atom": 19, "magnetic_order": "none"}, "notes_on_the_results": {"notes": ["The free electrons' plasma energy is 7.14 eV (7.0 along a, 6.3 along b and 8.0 along c). The plasmon is given for light polarised along c, where the crystal conducts best. That polarisation's ε₁ first rises through zero at 9.40 eV, but with an ε₂ of 2.5 that is too damped to count as a plasmon. With such a loss a zero counts only if its width is under a fifth of its energy, and this one's width is 7.05 eV. That polarisation has no plasmon up to 24 eV.", "For light polarised along c, the ε₂ of the transitions between bands is already over 1 at 0.3 eV, the lowest energy that is looked at, so no onset is given.", "At 633 nm, by axis, ε is −10 + 19i along a, −16 + 17i along b and −22 + 15i along c. Depending on the polarisation, it reflects 65% along a, 72% along b and 80% along c, a contrast of 15 points.", "The absorption of a small sphere of it in water has no strong, clear peak between 0.5 and 5 eV, but rises to 86 μm² per μm³ by 5 eV. The sphere's plasmon needs ε₁ near −3.5 and a small ε₂.", "From 6.19 eV to 6.59 eV, ε₁ is negative for one polarisation and positive for another. But to count as hyperbolic it has to be larger in size than ε₂ in both, and no such range is 0.05 eV wide. Within that stretch it comes nearest at 6.48 eV, where ε is −1.2 + 4.8i along a, 0.49 + 5.7i along b and −0.67 + 4.9i along c."]}, "run_times": {"this_property": ["r²SCAN single point with independent-particle optics (4 atoms, 1,024 k-points, 68 bands, k·p interpolation between the k-points): 76 s on 4 vCPUs (AMD EPYC)."]}}